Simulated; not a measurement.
{"material": "amorphous In₆₄W₂₀Ga₉Sn₇ oxide", "family": "amorphous oxide semiconductors", "design": {"base": "In", "second": "W", "second_percent": 20, "third": "Sn", "third_percent": 7, "fourth": "Ga", "fourth_percent": 9}, "nominal_atomic_percent": {"Ga": 3.17, "In": 22.57, "O": 64.73, "Sn": 2.47, "W": 7.05}, "method": "The learned potential PET-MAD-S 1.6 cooled 6 melts of about 101 atoms (starting temperature 2900 to 3500 K) at 64 to 78 K/ps, with its pressure corrected to DFT's, to 45% of their starting temperature, and then to 300 K in a few ps. r²SCAN+rVV10 then relaxed each glass's atoms and volume at 0 K. Springs kept the hot anions from pairing. So fast a quench leaves more disorder than a real glass has, and the composition may really crystallise or unmix. VASP then calculated the cells in r²SCAN+rVV10 at one k-point, without spin. A cell counts as relaxed if no force is over 0.15 eV/Å. A learned potential proposes how the ions follow a strain or a field, and directions in which it slides are pinned. That can leave one cell's modulus a fifth too high. The moduli are Voigt's averages, an upper bound. Neighbours are counted within 1.32 times the cation's usual distance to its three nearest anions, and their means are over the cations. The mean bond length averages each kind of bond's median. The formation energy is from the elements' crystals and molecules, whose runs had their own cutoff and k-meshes, with no correction. The electrons' responses are plain r²SCAN's. ε∞ is from our DFT code, by perturbation theory on a 3×3×3 mesh, with the cells as VASP had relaxed them. The ions' part of κ is VASP's, with Born charges from a finite field at one k-point. The spectrum is VASP's, of independent electrons on a 3×3×3 mesh, with the empty bands raised by HSE06's shift. Tauc's line is fitted where α is 30,000 to 200,000 per cm, and no gap is given where it ends well below the cells' lowest transitions. The index is at 633 nm, from our DFT code's ε∞, with that spectrum's dispersion.", "check_against_measurements": {"summary": "Against measurements on dense films and bulk glasses of oxides and oxynitrides, this method's mean error, and its root-mean-square error in a change, were: density 1% low and 5% (45 cases); Young's modulus 18% low and 21% (29 cases); index 1% high and 3% (34 cases); dielectric constant κ 3% low and 37% (76 cases); Tauc gap 13% low and 23% (31 cases, and 1 with no value). Over amorphous materials of all sorts, they were 1% high and 2% for 50 bond lengths, and 1% high and 13% for 53 coordination numbers. No formation energy or thermal conductivity was compared. Those cases had ε∞ from VASP's finite field at one k-point, so the index and κ with our DFT code's ε∞ haven't been compared with measurements.", "properties": {"density": {"bar": "met", "least_change_taken_as_resolved": "12%"}, "Young's modulus": {"bar": "missed, with an error in a change of 21% (23% among films), against a bar of 11% and 64% for predicting no change", "least_change_taken_as_resolved": "26%"}, "refractive index": {"bar": "missed, with an error in a change of 4.1% among films, against a bar of 3.5% and 19% for predicting no change", "least_change_taken_as_resolved": "7%"}, "dielectric constant κ": {"bar": "missed, with an error in a change of 37% (45% among films), against a bar of 15% and 90% for predicting no change", "least_change_taken_as_resolved": "57%"}, "mean bond length": {"bar": "missed, with an error in a change of 2.7% among films, against a bar of 2% and 22% for predicting no change", "least_change_taken_as_resolved": "4%"}, "mean coordination number": {"bar": "missed, with an error in a change of 13% (15% among films), against a bar of 10% and 69% for predicting no change", "least_change_taken_as_resolved": "17%"}}}, "density_g_per_cm3": {"mean": 6.78, "standard_error": 0.054, "cells": 6}, "youngs_modulus_gpa": {"mean": 90.571, "standard_error": 4.31, "cells": 6}, "refractive_index": {"mean": 2.118, "standard_error": 0.02, "cells": 4}, "static_dielectric_constant": {"mean": 17.501, "standard_error": 1.583, "cells": 4}, "tauc_gap_ev": {"mean": 3.349, "standard_error": 0.022, "cells": 4}, "mean_coordination": {"mean": 5.509, "standard_error": 0.053, "cells": 6}, "mean_bond_length_angstrom": {"mean": 2.072, "standard_error": 0.005, "cells": 6}, "formation_energy_ev_per_atom": {"mean": -1.932, "standard_error": 0.004, "cells": 6}, "reuss_lower_bound_on_youngs_modulus_gpa": 80.856, "neighbours": {"Ga": {"O": {"number": 4.474, "median_distance_angstrom": 1.874}}, "In": {"O": {"number": 5.679, "median_distance_angstrom": 2.158}}, "O": {"Ga": {"number": 0.216, "median_distance_angstrom": 1.874}, "In": {"number": 1.98, "median_distance_angstrom": 2.158}, "Sn": {"number": 0.219, "median_distance_angstrom": 2.057}, "W": {"number": 0.585, "median_distance_angstrom": 1.859}}, "Sn": {"O": {"number": 5.733, "median_distance_angstrom": 2.057}}, "W": {"O": {"number": 5.349, "median_distance_angstrom": 1.859}}}, "spectrum": {"note": "Near and below the gap it includes the defect states that so fast a quench leaves.", "photon_energy_ev": [2.3, 2.8, 3.3, 3.8, 4.3, 4.8, 5.3, 5.8, 6.3], "epsilon_2": [0.0, 0.001, 0.028, 0.282, 0.884, 1.74, 2.823, 3.538, 3.811]}, "notes_on_the_results": {"remarks": ["HSE06's highest filled and lowest empty levels at Γ, which may be a defect's, lie 2.91, 3.17, 3.38, 3.05 eV apart in the cells. It puts the six levels on each side of the gap 1.08 eV further apart, on average, than r²SCAN does.", "Tauc's line is fitted to the cells' mean r²SCAN spectrum of independent electrons, raised by that much, where α is 30,000 to 200,000 cm⁻¹. α first reaches 10,000 cm⁻¹ at 3.60 eV and 100,000 cm⁻¹ at 4.45 eV.", "The cells' own indices are 2.111, 2.174, 2.085, 2.101, and those cells' mean density is 6.829 g/cm³."]}, "run_times": ["r²SCAN response to a field in our DFT code, 4 runs (99 to 102 atoms): 30 to 36 s each on one H100."]}